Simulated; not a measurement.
{"formula": "KGd(CO3)2", "space_group": "C2/c", "property": "magnetic ground state among collinear orders", "method": {"name": "r²SCAN", "program": "dft", "known_error": "On compounds whose moments are Gd's in our tests, it told rightly whether a magnet has a net moment or is an antiferromagnet in 74 of 88, and gave a net moment to 14 of the 68 antiferromagnets. Its competing phases and elements may have used one too. Put on one zero, their energies agreed within 0.13 meV per atom in nine of ten, but about one magnetic run in fifty ended in another state."}, "notes": ["The moments are spins alone, and a site's is that within a sphere whose radius is about 0.4 of its atom's shortest bond.", "The gap in r²SCAN is typically 20 to 30% too narrow, by our tests."], "caution": "Some of these results are doubtful; see the notes after them.", "structure": {"cell": {"a": 8.458, "b": 9.683, "c": 6.962, "beta": 110.51}, "sites": [["K", "4e", 0, 0.1261, 0.25], ["Gd", "4e", 0, 0.5967, 0.25], ["C", "8f", 0.233, 0.3777, 0.2598], ["O", "8f", 0.0879, 0.3834, 0.1094], ["O", "8f", 0.173, 0.2277, 0.7151], ["O", "8f", 0.229, 0.0192, 0.6171]], "relaxed_in": "r²SCAN", "starting_structure": "a calculated one from the Materials Project"}, "values": {"magnetic_order": "antiferromagnetic", "kind_of_order_is_decided_in_this_method": false, "net_moment_μB_per_formula_unit": 0.0, "site_moments_μB": {"Gd": [6.87, -6.87]}, "list_of_orders": [{"order": "the ground state's order (spins opposed in all of the Gd–Gd pairs at 3.95 Å, all at 5.34 Å and none at 6.43 Å)", "energy_meV_per_magnetic_atom": -0.3}, {"order": "spins opposed in all of the Gd–Gd pairs at 3.95 Å, half at 5.34 Å and half at 6.43 Å", "energy_meV_per_magnetic_atom": -0.3}, {"order": "spins opposed in all of the Gd–Gd pairs at 3.95 Å, none at 5.34 Å and all at 6.43 Å", "energy_meV_per_magnetic_atom": -0.2}, {"order": "spins opposed in half of the Gd–Gd pairs at 3.95 Å, all at 5.34 Å and half at 6.43 Å", "energy_meV_per_magnetic_atom": -0.2}, {"order": "parallel spins", "energy_meV_per_magnetic_atom": 0}]}, "ground_state": {"method": "r²SCAN", "program": "dft", "energy_above_hull_meV_per_atom": 0}, "notes_on_the_results": {"notes": ["By their coarse meshes of k-points, the list's energies can be several meV off.", "The lowest orders that were compared lie within 1 meV per magnetic atom of each other, so in this method the crystal would order only below about 10 K, if at all, unless other pairs of spins couple more strongly.", "The magnetic order is undecided, since the lowest states are too close to rank with confidence. One of them has a net moment of 7.0 μB per formula unit, and the values are for another. Spins are opposed in all of the Gd–Gd pairs at 3.95 Å and in all at 5.34 Å. The spins form alternating (001) layers, 3.3 Å apart.", "This is the lowest state found from ten collinear starts. The list's distances and energies, per Gd, are from rougher runs with fewer k-points, on the structure relaxed from parallel spins. With the full k-points, and relaxed only where that promised a gain, this state lies 0.3 meV per Gd below parallel spins. Relaxing this order promised next to no gain, so its structure is the one to which the parallel start relaxed. In the rougher runs, an opposed order at −0.2 meV per Gd has a gap in r²SCAN that is 0.05 eV wider than parallel spins'. The list leaves out further states, from −0.2 up."]}}